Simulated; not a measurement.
{"formula": "LaPd4P2", "space_group": "P4_2/mnm", "property": "electric field gradients and quadrupole couplings", "method": {"name": "r²SCAN", "program": "dft", "known_error": "In our tests on 74 crystals, 83 quadrupole couplings of various elements lay typically 10% from the measured ones, and within 25% four times in five, though small ones can be far off."}, "notes": ["The gradients are for atoms at rest. Vzz is the tensor's principal value of largest size. A coupling is the size of eQVzz/h, for the isotope's tabulated quadrupole moment Q (Stone, IAEA, INDC(NDS)-0833, 2021)."], "caution": "Some of these results are doubtful; see the notes after them.", "values": {"sites": {"La": {"Vzz_1e21_V_per_m2": -5.49, "asymmetry": 0.87, "Vzz_axis": "at right angles to c (towards a neighbouring P)", "isotope": "139La", "quadrupole_coupling_size_MHz": 27.3, "highest_NQR_line_MHz": 5.39}, "Pd": {"Vzz_1e21_V_per_m2": null}, "P": {"Vzz_1e21_V_per_m2": -5.29, "asymmetry": 0.54}}}, "structure": {"cell": {"a": 7.836, "c": 3.817}, "sites": [["La", "2a", 0, 0, 0], ["Pd", "8i", 0.1622, 0.5918, 0], ["P", "4f", 0.2795, 0.2795, 0]], "relaxed_in": "r²SCAN", "starting_structure": "a calculated one from the Alexandria database"}, "ground_state": {"method": "r²SCAN", "program": "dft", "energy_above_hull_meV_per_atom": 56, "magnetic_order": "none"}, "notes_on_the_results": {"notes": ["In 10²¹ V/m², Vzz comes out as −2.39 (asymmetry 0.73) at Pd. That isn't given as a value, since it's what is left of large parts that cancel, on which our codes have disagreed.", "At P, a coarser mesh of k-points may change the gradient by up to a quarter, or by 0.04 × 10²¹ V/m² where it is small.", "Where the asymmetry is near 1, Vzz's sign and axis say little.", "The remaining notes are on the crystal's structure and ground state.", "The crystal lies 56 meV per atom above another structure of this formula, one built by analogy with a form of CePt₄P₂, in space group Pnma."]}, "run_times": {"this_property": ["r²SCAN single point with electric field gradients (14 atoms, 792 k-points): 14 s on 16 vCPUs (AMD EPYC).", "r²SCAN single point with electric field gradients (14 atoms, 400 k-points): 26 s on 4 vCPUs (AMD EPYC).", "Together these used 5.5 vCPU-minutes."]}}